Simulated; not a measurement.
{"formula": "Ca3ZnCoO6", "space_group": "C2/c", "property": "altermagnetism and spin splitting", "method": {"name": "r²SCAN+U (U = 2.3 eV on Co)", "program": "dft", "known_error": "Its classing of a given order agreed with a second analysis for all 137 antiferromagnets in our tests, and r²SCAN overstated the largest splitting by 40% in the one metal that we set against photoemission (Yang et al., arXiv:2405.12575)."}, "notes": ["These values belong to the calculated collinear order, which may well not be the real one, and another order would have others.", "A mean splitting is over a k-mesh with points where symmetry allows no splitting, which in our tests made it typically 5% too low, and can hide most of a small one.", "The remaining notes are on the crystal's structure and ground state.", "The crystal's structure is within 0.1 Å of space group R-3c.", "In our tests on oxides, the gap in r²SCAN with a U missed measured ones by 0.5 eV on average, and was about as often too wide as too narrow.", "r²SCAN+U can choose the wrong magnetic order, or give one to a crystal that really has none.", "With a U, an order of the d orbitals can distort a crystal far more than it really does."], "values": {"is_altermagnet": true, "largest_spin_moment_within_a_sphere_μB": 0.96, "wave_type": "d", "mean_splitting_in_the_top_1_eV_of_filled_states_eV": 0.02, "mean_splitting_in_the_bottom_1_eV_of_empty_states_eV": 0.013, "largest_splitting_in_those_filled_states_eV": 0.102, "is_clearly_below_other_sorts_of_order": false, "best_other_order_less_best_altermagnet_meV_per_magnetic_atom": 0.1}, "structure": {"cell": {"a": 8.734, "b": 9.015, "c": 6.344, "beta": 92.37}, "sites": [["Ca", "4e", 0, 0.1152, 0.25], ["Ca", "8f", 0.1832, 0.4322, 0.3848], ["Zn", "4e", 0, 0.7474, 0.25], ["Co", "4c", 0.25, 0.25, 0], ["O", "8f", 0.0677, 0.3517, 0.0486], ["O", "8f", 0.1301, 0.0852, 0.9197], ["O", "8f", 0.2294, 0.3152, 0.7141]], "relaxed_in": "r²SCAN+U (U = 2.3 eV on Co)", "starting_structure": "a guess, made by putting other elements into another crystal's structure, and relaxing or resizing it with learned potentials"}, "ground_state": {"method": "r²SCAN+U", "program": "dft", "energy_above_hull_meV_per_atom": 3, "magnetic_order": "antiferromagnetic"}, "notes_on_the_results": {"notes": ["In the calculated order, spins are opposed in all of the Co–Co pairs at 5.29 Å and in all at 5.51 Å. The real crystal's pattern can be another.", "It is an altermagnet, of d-wave type. No translation or inversion takes one spin's atoms to the other's, but a twofold rotation does. So the two spins' bands are split, with a sign that changes across two surfaces through Γ. Of the orders that were searched, the best that isn't an altermagnet lies within 0.5 meV per Co of it, which is too close to rank. That compares the best order of each sort on the structure and k-points of the search's rougher runs, and so leaves out what each gains by relaxing. An order that alternates from cell to cell is no altermagnet. For each of the 5 distinct ways to double the cell, the one that is most like this order was also run, with no atom moved from this order's own relaxed structure. The lowest of those, which alternates across the (1 1 −1) planes, lies within 0.5 meV per Co of it, which is too close to rank. The energy that is given for the best other order counts the lowest of the doubled cells too.", "The splittings leave out spin–orbit coupling, and are between each band and the same band of the other spin at its k-point. The largest splitting found in the top 1 eV of the filled states is 0.10 eV, between −1.06 and −0.96 eV from the valence top, at a point near k = (0.17, 0.12, 0.3). Bands are paired in order of energy, which understates a splitting where they cross. Here k is in the reciprocal axes of the conventional cell.", "Its class and wave type belong to the distorted crystal, and can be others in space group R-3c, with which the relaxation began.", "The remaining notes are on the crystal's structure and ground state.", "The crystal's relaxation began in space group R-3c with 22 atoms in the primitive cell, and didn't keep that symmetry."]}, "run_times": {"this_property": ["r²SCAN+U single point, 6 runs (spin-polarised): from 25 s (22 atoms, 96 k-points) to 81 s (44 atoms, 48 k-points) on 16 vCPUs (AMD EPYC), summing to 5.2 min."]}}